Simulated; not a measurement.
{"formula": "Cr3B4", "space_group": "Immm", "property": "relaxed structure and ground state", "method": {"name": "PBEsol", "program": "dft", "in_general": "The crystal is relaxed with density functional theory in a plane-wave PAW code, using PBEsol, a GGA functional, with spin. DFT starts from a learned potential's guess (PET-MAD or PET-OMat) where that lies near the starting structure, and from the starting structure too where the guess goes far. A few collinear magnetic orders are tried wherever a moment survives, and the relaxation keeps the starting symmetry unless such an order lowers it. All this is at 0 K, for perfectly ordered crystals, without zero-point energy, spin–orbit coupling, a Hubbard U or long-range dispersion forces."}, "values": {"volume_Å3_per_atom": 7.78, "density_g_per_cm3": 6.08, "formation_energy_eV_per_atom": -0.514, "band_gap_eV": 0.0, "magnetic_order": "none"}, "structure": {"cell": {"a": 2.921, "b": 2.883, "c": 12.928}, "sites": [["Cr", "2a", 0, 0, 0], ["Cr", "4j", 0.5, 0, 0.1861], ["B", "4i", 0, 0, 0.4335], ["B", "4j", 0.5, 0, 0.3596]], "relaxed_in": "PBEsol", "starting_structure": "a measured one from the Crystallography Open Database", "before_relaxation": {"space_group": "Immm", "cell": {"a": 2.952, "b": 2.986, "c": 13.02}, "sites": [["Cr", "2a", 0, 0, 0], ["Cr", "4j", 0.5, 0, 0.1861], ["B", "4i", 0, 0, 0.4351], ["B", "4j", 0.5, 0, 0.3607]]}}, "measured": ["Measured at an unlisted temperature: a = 2.952 Å, b = 2.986 Å and c = 13.020 Å (Acta Chemica Scandinavica, 1961; COD 1511725). The relaxed volume is 5.1% smaller. In the measured cell, the relaxed fractional coordinates put every atom within 0.03 Å of its measured place."], "notes_on_the_results": {"notes": ["Relaxed Cr₃B₄: space group Immm, 7 atoms in the primitive cell, 7.78 Å³ per atom, 6.08 g/cm³", "Neighbours: Cr1 has 12 B (8 at 2.22 and 4 at 2.32 Å) and 8 Cr (4 at 2.81, 2 at 2.88 and 2 at 2.92 Å). Cr2 has 7 B (2 at 2.11, 4 at 2.14 and 1 at 2.24 Å) and 10 Cr at 2.63 to 2.92 Å. B1 has 3 B (1 at 1.72 and 2 at 1.75 Å) and 6 Cr (2 at 2.11 and 4 at 2.22 Å). B2 has 2 B at 1.75 Å (114° apart) and 7 Cr (4 at 2.14, 1 at 2.24 and 2 at 2.32 Å).", "Formation energy: −0.514 eV per atom, from bcc Cr (space group Im-3m) and α-rhombohedral B (space group R-3m).", "Magnetism: no moments. No lower state came from starting with parallel or opposed spins.", "Band gap (PBEsol): none, so it is a metal. The density of states at the Fermi level, averaged over about 0.1 eV, is 0.66 per eV per atom."]}, "run_times": {"this_calculation": ["PBEsol single point, 18 runs: from 3 s (7 atoms, 576 k-points, light settings) to 10 s (14 atoms, 288 k-points, spin-polarised, light settings) on 4 vCPUs (AMD EPYC), summing to 1.8 min.", "PBEsol single point, 2 runs (14 atoms, spin-polarised, light settings): 5 s (288 k-points) and 6 s (256 k-points) on 16 vCPUs (AMD EPYC).", "PBEsol relaxation (7 atoms, 675 k-points, 9 steps): 9 s on 4 vCPUs (AMD EPYC).", "PBEsol single point with band energies (7 atoms, 800 k-points, bands at 623 k-points): 8 s on 4 vCPUs (AMD EPYC).", "Together these used 11 vCPU-minutes."]}}